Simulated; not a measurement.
{"formula": "Bi5O7(NO3)", "space_group": "P2_1/c", "property": "point defect", "of": {"defect": "interstitial Bi"}, "method": {"name": "r²SCAN supercell at one k-point, searched from several starting structures in PBEsol, corrected for its size, and set against HSE06's band edges", "program": "VASP 6.6.1, with our DFT code for the band edges and the permittivity, and pydefect 0.10.1 for the correction"}, "notes": ["Charges from +3 to −3 were calculated, in a supercell of 128 atoms whose images lie 8.7 Å apart. There, at one mean-value k-point, away from Γ, VASP relaxed 23 defect structures with PBEsol, and then, with r²SCAN, the best at each charge that the defect held. A relaxation stops, often at its first step in the second functional, once it is predicted to gain under 4 meV more in the first or 8 meV in the second, and that gain is counted. One that runs out of steps may have up to 50 meV left. The size correction (after Kumagai and Oba) uses a static permittivity of 18 to 24 by axis.", "The band edges are HSE06's, by our DFT code, 3.9 eV apart. Aligned by the mean electrostatic potential, HSE06's valence-band top lies 0.49 eV below r²SCAN's, and its conduction-band bottom 0.41 eV above r²SCAN's, whose gap is 3.01 eV with the supercell's settings. These values leave out spin–orbit coupling, which narrows the ground state's gap by 0.06 eV. Unless it is said below, a deep level stays put while those edges move, so its depth changes by that edge's shift.", "Each charge's spin was chosen at a k-point that splits degenerate levels, and in PBEsol unless another came close there, so a higher one may be the true one. Only its likeliest places were calculated, so a lower one may have been missed. Only the nearest neighbours are listed, so longer bonds may be left out."], "caution": "Some of these results are doubtful; see the notes after them.", "structure": {"cell": {"a": 8.644, "b": 23.362, "c": 5.559, "beta": 108.34}, "sites": [["Bi", "4e", 0.0013, 0.2014, 0.1984], ["Bi", "4e", 0.3018, 0.5613, 0.4132], ["Bi", "4e", 0.3476, 0.6879, 0.905], ["Bi", "4e", 0.3478, 0.189, 0.8778], ["Bi", "4e", 0.3622, 0.0615, 0.4013], ["N", "4e", 0.0035, 0.0741, 0.6867], ["O", "4e", 0.0692, 0.6105, 0.9789], ["O", "4e", 0.0685, 0.5302, 0.7821], ["O", "4e", 0.145, 0.7453, 0.6602], ["O", "4e", 0.1496, 0.083, 0.8171], ["O", "4e", 0.1596, 0.234, 0.6006], ["O", "4e", 0.2525, 0.641, 0.529], ["O", "4e", 0.3986, 0.1455, 0.5705], ["O", "4e", 0.4579, 0.5291, 0.7729], ["O", "4e", 0.4805, 0.7427, 0.7164], ["O", "4e", 0.4877, 0.5968, 0.2937]], "relaxed_in": "r²SCAN", "starting_structure": "a measured one from the Crystallography Open Database"}, "values": {"stable_charges": null, "transition_levels": null, "formation_energy_with_fermi_level_at_valence_band_top_eV": null, "formation_energy_with_fermi_level_in_mid_gap_eV": null}, "ground_state": {"method": "r²SCAN", "program": "our DFT code", "energy_above_hull_meV_per_atom": 0, "magnetic_order": "none"}, "notes_on_the_results": {"notes": ["The defect's levels aren't settled, since at a charge of +3, +1, −1 and −2 a run didn't finish or didn't settle.", "The study goes on without counting those runs of the defect, so none of the numbers below is settled. As the Fermi level rises through the gap, the defect's charge goes from +3 to +1, then −2, then −3. (+3/+1) lies 2.07 eV above the valence-band top and 1.84 eV below the conduction-band bottom. It takes more than one electron at once (negative U), and there the charge +2 lies 0.24 eV higher. (+1/−2) lies 2.36 eV above the valence-band top and 1.55 eV below the conduction-band bottom. It takes more than one electron at once (negative U), and there the charge 0 lies 0.15 eV higher and −1 lies 0.37 eV higher. (−2/−3) lies 2.89 eV above the valence-band top and 1.02 eV below the conduction-band bottom.", "At a charge of +3, it has 5 O at 2.13 to 2.58 Å, and 3 O atoms have moved 0.7 to 0.8 Å off their sites. At a charge of +1, it has 5 O at 2.24 to 2.71 Å, and 2 O atoms have moved 1.2 to 1.5 Å off their sites. At a charge of −2, with one unpaired electron and 60% of the atoms' spin on one Bi, it has 2 O at 2.35 to 2.38 Å and 1 N at 2.81 Å, and one N atom has moved 1.5 Å away from it. At a charge of −3, it has 1 O at 2.26 Å, and one N atom has moved 1.5 Å away from it.", "Formation energy, not settled: 4.98 eV with the Fermi level in mid-gap (−0.89 eV at the valence-band top and 1.50 eV at the conduction-band bottom), with a chemical potential, counted from the element at 0 K, of −2.70 eV for Bi, in equilibrium with N₂ gas at 1000 K and 1 bar and solid Bi₂O₃ from the Materials Project. By these energies the crystal can't form from N₂ and O₂ at 1000 K and 1 bar (−1.03 eV for N and −1.10 eV for O), so the growth that needs the least of those gases is taken, whether or not it is the best. Where the energy is below zero, the defect would form until it had moved the Fermi level.", "At a charge of −2 the defect can capture a hole from the valence-band top, which frees 2.00 eV. Its luminescence isn't settled, since its levels aren't, so these numbers are only for information. The atoms then move, by 26.4 amu^½ Å in mass-weighted distance, and give 0.27 eV to phonons, so the emission peaks at 1.72 eV. Of that relaxation, 0.15 eV is the correction for the cell's size, mostly for the ions' polarisation beyond it. The motion and its forces are only those within the cell. By the forces that set off that motion, the phonons' mean energy is 93 meV, and so the Huang–Rhys factor is 3.0. That makes the band 0.38 eV wide at half its height in the cold, and 0.39 eV at 300 K. The two states' parabolas cross 2.7 eV up, which is the classical barrier to capture without light. Any error in HSE06's gap passes into these energies. This capture is at the level (−1/−2), 2.00 eV above the valence-band top and 1.92 eV below the conduction-band bottom. That isn't among the levels above, since the state at a charge of −1 misses being stable by 0.37 eV where it comes nearest. In that state, it has 2 O at 2.40 to 2.48 Å, and 2 O atoms have moved 1.5 Å away from it.", "At a charge of +3, +1, −1 and −2 at least one starting structure didn't settle, or rearranged the whole cell, and is left out. The search stops at a charge of +3, though the defect has more electrons to lose. So a level may be missing, and the formation energy too high where the Fermi level is low.", "The remaining notes are on the crystal's structure and ground state.", "Without spin–orbit coupling, a wide gap in r²SCAN of an oxide of Bi is typically within about 10% of the measured edge of absorption."], "on_the_method": {"known_error": "This sort of defect wasn't checked systematically, but donors' levels deeper than 0.1 eV were 0.4 eV from measured ones on average, and anion vacancies' 0.6 eV; formation energies were 0.5 eV off for Schottky and Frenkel pairs, nearly all in halides, and a like calculation of neutral oxygen vacancies was 0.8 eV off."}}, "run_times": {"this_property": ["Our DFT code, r²SCAN single point, 2 runs (64 atoms): 11 s (12 k-points) and 36 s (40 k-points) on 16 vCPUs (AMD EPYC).", "Our DFT code, HSE06 single point with band energies (64 atoms, 6 k-points, bands at 1 k-point): 5.1 min on 32 vCPUs (AMD EPYC).", "Our DFT code, r²SCAN single point with band energies (64 atoms, 20 k-points, bands at 4 k-points): 26 s on 16 vCPUs (AMD EPYC).", "Our DFT code, r²SCAN DFPT Γ-point phonons, permittivity and Born charges with their ground state (64 atoms, 12 k-points, further k-points of its own for the field's response): 8.8 min on 16 vCPUs (AMD EPYC).", "Our DFT code, r²SCAN DFPT Γ-point phonons with their ground state (64 atoms, 40 k-points): 58 min on 16 vCPUs (AMD EPYC).", "pydefect, finite-size charge corrections, 39 runs: 2 to 5 s each on 4 vCPUs, summing to 2.0 min.", "Its runs, timed or not, include those on the perfect crystal, and any on an element, but not those behind its hull of competing phases."]}}